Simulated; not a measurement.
{"property": "capture of carriers at a defect's level", "host": "α-quartz SiO₂", "formula": "SiO2", "space_group": "P3_221", "defect": "Sn on a site of Si next to a vacancy of O", "symbol": "Sn_Si–v_O", "level": "(+2/+1)", "series": ["Capture at the levels of Sn_Si–v_O in α-quartz SiO₂", "Capture at the (+2/+1) level of Sn_Si in α-quartz SiO₂, alone and with a neighbouring defect", "Capture at the (+2/+1) level of v_O in α-quartz SiO₂, alone and with a neighbouring defect"], "method": "Every value is calculated by DFT, and not measured, in our plane-wave PAW DFT code. Each is under its method's name: the screened hybrid HSE06; DD-r²SCAN, which is r²SCAN with a share of 1/ε∞ = 0.417 of unscreened exact exchange; the middle-range hybrid HISS; or plain r²SCAN, whose gap is too narrow. The cell has 144 sites, on r²SCAN's lattice, with one mean-value k-point and smooth cutoffs centred on 510 eV (HSE06 and HISS) and 540 eV (DD-r²SCAN and r²SCAN). Each charge's start came from a search of many sites, shapes and spins in r²SCAN and HSE06, on an earlier build. HSE06 relaxed those starts. To find two states that a downhill path joins, one charge's structure is then given the other charge and relaxed. Each method relaxed both states at those spins, and followed each along the line through the minima, with closed shells kept unpolarised. Lower electronic states were searched for at both minima's structures, and not at the other points. The points take a looser SCF tolerance than the default, which moved a test's energy by under 0.2 meV. Where the carrier leaves its orbital on the defect, the difference of the two curves is extended as a straight line. Levels have Kumagai and Oba's correction (Phys. Rev. B 89, 195205), and count from that method's own band edges. The ions beyond the cell are added, as a second vibration that a point charge displaces, to the relaxation energies, Huang–Rhys factors, light, barriers and cross-sections. Cross-sections follow Alkauskas, Yan and Van de Walle (Phys. Rev. B 90, 075202), on each method's anharmonic curves. All take HSE06's electron–phonon coupling with the bands within 26 meV of the edge, uncorrected for the cell's charge, and a point charge's Sommerfeld factor at HSE06's harmonic mean mass. That analysis is by our own code. There is no spin–orbit coupling, dispersion term, vibrational entropy or narrowing of the gap by vibrations.", "lab_check": {"result": "This kind missed most of the marks that were set before it was compared with measurements. Only its levels passed. The figures are HSE06's, mostly for Si, Ge and GaN, and no gate oxide or silicon nitride was checked.", "levels": "Passed in HSE06 and DD-r²SCAN, and missed in the other two. 55 of 57 were found, and missed by 0.13 eV on average (10% of the gap), and by up to 0.67. DD-r²SCAN's missed by 0.13, HISS's by 0.18 and r²SCAN's by 0.28. Differences within a host missed by 0.14 eV, which is 90% of their mean size, though those over 0.2 eV had the right sign in 93% of pairs. The only three in oxides (Ga₂O₃ and ZnO) were all about 0.4 eV too shallow (34 to 71% of their depth). HSE06's gaps of GaN and AlN are 8% too narrow, and the other hybrids' 5 to 16% too wide. Oxides' gaps may be further off.", "relaxation_energies": "Missed. 20 were too large by 0.17 eV on average (53% of the measured mean), as an offset and not a factor, and the other hybrids' were larger still. In GaN about 0.07 eV of that comes from how the measured ones are defined. Changes within a host were good to 28%, and those over 0.1 eV had the right sign in 96% of pairs. Ten phonon energies were 37% too low, largely as they leave out the ions beyond the cell.", "light": "Missed. All 16 energies were too low, by 0.45 eV on average (17%; DD-r²SCAN's missed by 12% and HISS's by 11%) and by up to 1.3 in ZnO, though changes over 0.2 eV within a host all had the right sign. Ten widths in GaN were within 11% on average, but their order was unreliable.", "cross_sections": "Missed badly. 30 of 44 got a value. The 16 that release under three times their relaxation energy were off by a median factor of 10, and by up to 10⁵. The other 14 were off by a median factor of about 6,000, and by up to 10¹⁰ or more, nearly all too low, as were all 7 at attractive centres.", "barriers": "Missed. The cross-sections' own had a value for only 11, which missed by 0.02 eV on average, or as much as their size. Of the 16 classical barriers on the curves, 8 were under 0.1 eV, and the rest were 0.12 to 2.3 eV. So a high barrier or a small cross-section here doesn't show that the real capture is slow."}, "known_error": "A random sample, of 69 levels of 25 defects, was repeated in HSE06 in a cell about twice as large, at one k-point. In gaps over 2 eV the levels moved by 0.3% of the gap on average, the relaxation energies by 1.5% of their mean and the barriers by 5% of theirs. In narrower gaps those were 1.3%, 7% and 27%, the last mostly in a few cases. Cross-sections typically moved under twofold, but at worst by over 10⁵ (in Ge). By the later, fuller set of those repeats, about one in nine distances between the minima, and one in seven Huang–Rhys factors, moved by 10% or more. Searching 26 crossings in all coordinates changed their barriers by about 20% of their mean, and lowered 5 by over 0.1 eV. In a small cell, VASP's HSE06 repeated 172 sums of the two relaxation energies to 0.3% of their mean in the wider gaps, and to 0.5% in the narrower. In one more it ended in another electronic state, and was 55% higher. A barrier that rests on an extended curve is rough. Searching 61 defects again, with three times the random moves, found a lower state at 7 of their 183 stable charges (4%).", "definitions": "Q is the mass-weighted distance along the straight line from the higher charge's minimum (x = 0) to the lower's (x = 1). A charge's relaxation energy is its energy at the other's structure above its own minimum. Its phonon energy is from the cell's curvature along Q about that minimum, and its Huang–Rhys factor counts the phonons in its relaxation. A barrier on the curves is the least classical energy at which the two states meet, with the carrier at its band's edge. Tunnelling or a crossing off the line can make a real activation energy far lower, and a repulsive centre's field adds to it. Marcus's is (released − λ)²/4λ, for the mean relaxation energy λ, where the two are within twofold. A capture is inverted if it releases more than the final charge's relaxation energy. Light's energies are vertical ones, between the level and that band's edge. They're given where they lie in the gap and both charges keep the carrier on the defect, and don't show that it glows. A width is at half height, for a Gaussian. It takes one vibration along the line for all those in the cell, and so is narrower than they would give wherever soft and stiff ones both take part. A cross-section is for direct capture by many phonons alone, into one final structure, and is the coefficient over √(3kT/m), with the density-of-states mass. It leaves out capture through excited or hydrogen-like states, other vibrations, Auger capture and light, so a real one can be far larger. The carrier is taken to be in its band, though many oxides trap holes by themselves. A host's atom between the sites, with an empty site beside it, has sometimes just swung aside by about 1 Å, with its bonds whole. A small v is a vacancy.", "notes_with_values_in_HSE06_unless_they_name_another_method": ["Some of these results are doubtful; see the notes after them."], "band_gap_eV": {"HSE06": 7.82, "DD-r²SCAN": 10.58, "HISS": 8.97, "r²SCAN": 6.61}, "level_above_valence_band_eV": {"HSE06": 2.05, "DD-r²SCAN": 3.61, "HISS": 2.71, "r²SCAN": 1.13}, "distance_between_the_minima_u½Å": {"HSE06": 16.45, "DD-r²SCAN": 16.37, "HISS": 16.44, "r²SCAN": 17.3}, "longest_move_of_an_atom_Å": {"HSE06": 1.45, "DD-r²SCAN": 1.44, "HISS": 1.45, "r²SCAN": 1.53}, "part_of_each_relaxation_energy_from_ions_beyond_the_cell_eV": 0.33, "states": [{"charge": 2, "net_spin_μB": 0, "structure_in_HSE06": "One Si lies between the sites, with 4 O at 1.58 to 1.82 Å. One Sn lies between the sites, with 5 O at 1.86 to 2.43 Å. A 4-fold site of Si is empty, 1.38 Å from the Si and 4.17 Å from the Sn. A 4-fold site of Si is empty, 4.42 Å from the Si and 1.16 Å from the Sn. A 2-fold site of O is empty, 2.99 Å from the Si and 2.77 Å from the Sn. Those two atoms are 5.50 Å apart.", "relaxation_energy_eV": {"HSE06": 1.98, "DD-r²SCAN": 2.24, "HISS": 2.17, "r²SCAN": 1.76}, "phonon_energy_meV": {"HSE06": 20, "DD-r²SCAN": 21, "HISS": 21, "r²SCAN": 20}, "Huang_Rhys_factor": {"HSE06": 84.0, "DD-r²SCAN": 94.0, "HISS": 92.0, "r²SCAN": 73.0}}, {"charge": 1, "net_spin_μB": 1, "structure_in_HSE06": "One Si lies between the sites, with 4 O at 1.58 to 1.81 Å. One Sn lies 0.35 Å from a 4-fold site of Si, with 3 O at 1.94 to 1.95 Å. A 4-fold site of Si is empty, 1.39 Å from the Si and 2.76 Å from the Sn. A 2-fold site of O is empty, 3.01 Å from the Si and 1.27 Å from the Sn. The two empty sites are 1.62 Å apart. Those two atoms are 4.13 Å apart.", "relaxation_energy_eV": {"HSE06": 2.99, "DD-r²SCAN": 3.3, "HISS": 3.27, "r²SCAN": 2.94}, "phonon_energy_meV": {"HSE06": 22, "DD-r²SCAN": 23, "HISS": 23, "r²SCAN": 22}, "Huang_Rhys_factor": {"HSE06": 120.0, "DD-r²SCAN": 130.0, "HISS": 130.0, "r²SCAN": 120.0}}], "electron_capture": {"reaction": "Sn_Si–v_O(+2) + e⁻ → Sn_Si–v_O(+1)", "centre": "attractive", "energy_released_eV": {"HSE06": 5.77, "DD-r²SCAN": 6.97, "HISS": 6.27, "r²SCAN": 5.47}, "barrier_on_the_curves_eV": {"HSE06": "not found, as the level stops moving", "DD-r²SCAN": "not found, as the level stops moving", "HISS": "not found, as the level stops moving", "r²SCAN": "not found, as the level stops moving"}, "Marcus's_barrier_eV": {"HSE06": 1.09, "DD-r²SCAN": 1.6, "HISS": 1.15, "r²SCAN": 1.04}, "emitted_light_eV": {"HSE06": 2.78, "DD-r²SCAN": 3.68, "HISS": 2.99, "r²SCAN": 2.54}, "absorbed_light_that_frees_the_carrier_eV": {"HSE06": 7.75, "DD-r²SCAN": 9.21, "HISS": 8.44}, "no_cross_section": "The curves give none."}, "hole_capture": {"reaction": "Sn_Si–v_O(+1) + h⁺ → Sn_Si–v_O(+2)", "centre": "repulsive", "energy_released_eV": {"HSE06": 2.05, "DD-r²SCAN": 3.61, "HISS": 2.71, "r²SCAN": 1.13}, "barrier_on_the_curves_eV": {"HSE06": 0.0}, "Marcus's_barrier_eV": {"HSE06": 0.02, "DD-r²SCAN": 0.06, "HISS": 0.0, "r²SCAN": 0.16}, "emitted_light_eV": {"HSE06": 0.07, "DD-r²SCAN": 1.37, "HISS": 0.54}, "its_width_at_0_K_eV": {"DD-r²SCAN": 0.55}, "absorbed_light_that_frees_the_carrier_eV": {"HSE06": 5.04, "DD-r²SCAN": 6.9, "HISS": 5.98, "r²SCAN": 4.07}, "no_cross_section": "No usable electron–phonon coupling was obtained."}, "agreement_between_methods": {"the_level_lies": {"in the gap's lower half": "HSE06, DD-r²SCAN, HISS and r²SCAN"}, "the_electron's_capture_is": {"inverted": "HSE06, DD-r²SCAN, HISS and r²SCAN"}, "the_hole's_capture_is": {"inverted": "HSE06, DD-r²SCAN and HISS", "not inverted": "r²SCAN"}, "range_of_λ_among_the_hybrids_as_percent_of_its_mean": 11}, "atoms_in_HSE06": {"orbital_that_takes_the_carrier": "By Löwdin's projections at x = 0.5 and one k-point, which can make like atoms differ, it has 64% on Sn1 (mostly s), 9% on O6 (mostly p), 8% on O7 (mostly p) and 7% on O5 (mostly p), and 1% on the half of the atoms that is furthest from the defect.", "bonds_and_near_distances_that_change_most_Å_from_+2_to_+1": ["O8–Sn1 2.253 → 3.721", "Si1–Sn1 5.503 → 4.132", "O9–Sn1 2.427 → 3.795", "O8–Si2 1.705 → 1.613", "O6–Sn1 1.861 → 1.951", "Si3–O8 1.695 → 1.612", "Si4–O9 1.677 → 1.606"], "shortest_distances_between_a_vacancy's_neighbours_Å": ["Si–Sn 5.50 → 4.13 (3.06 in the perfect crystal)"], "columns": "atom | place at x = 0, in Å from the defect's middle | move to x = 1, in Å | moments at x = 0 and 1, in μB | Bader charges likewise", "nearest_atoms": ["Sn1 | -2.33 0.01 -1.37 | 1.35 0.21 0.49 | 0.00 0.62 | 2.59 2.01", "Si1 | 2.16 -0.46 1.78 | -0.05 -0.04 -0.02 | 0.00 0.01 | 3.33 3.32", "O1 | 2.88 -0.38 0.38 | -0.06 -0.04 -0.02 | 0.00 0.01 | -1.67 -1.68", "O2 | 1.02 -1.55 1.80 | -0.06 -0.04 -0.03 | 0.00 0.01 | -1.66 -1.67", "O3 | 1.61 0.94 2.32 | -0.08 -0.04 -0.06 | 0.00 0.01 | -1.66 -1.67", "O4 | 3.48 -0.84 2.98 | -0.07 -0.02 -0.01 | 0.00 0.00 | -1.69 -1.70", "O5 | -1.76 1.84 -1.56 | -0.07 -0.02 0.03 | 0.00 0.07 | -1.44 -1.49", "O6 | -1.30 -1.12 -2.44 | 0.01 0.08 0.10 | 0.00 0.12 | -1.47 -1.46", "O7 | -2.29 -0.47 0.48 | 0.02 0.04 -0.07 | 0.00 0.07 | -1.41 -1.49", "O8 | -3.45 0.86 -3.13 | -0.24 0.12 -0.18 | 0.00 0.00 | -1.61 -1.67", "O9 | -4.54 0.24 -0.40 | -0.19 0.10 0.07 | 0.00 0.00 | -1.64 -1.67", "Si2 | -2.72 2.36 -2.76 | -0.09 -0.15 0.01 | 0.00 0.01 | 3.32 3.34", "Si3 | -3.69 -0.07 -4.52 | -0.07 0.01 -0.01 | 0.00 0.00 | 3.34 3.35", "Si4 | -6.10 0.11 -1.00 | -0.08 0.01 0.01 | 0.00 0.00 | 3.34 3.35"]}, "curves_in_HSE06": {"columns": "x | Q in u½Å | the cell's energy in eV above its own minimum, of Sn_Si–v_O(+2) | of Sn_Si–v_O(+1). Brackets mark a point that the curve leaves out, as one charge's electrons are changing their state there or before it, and a dash one that wasn't obtained.", "points": ["-0.36 | -5.93 | 2.623 | 5.277", "-0.28 | -4.55 | 1.426 | 4.095", "-0.19 | -3.16 | 0.627 | 3.289", "-0.12 | -1.93 | 0.214 | 2.865", "0.00 | 0.00 | 0.000 | 2.659", "0.10 | 1.65 | 0.112 | 2.835", "0.20 | 3.29 | 0.368 | 3.209", "0.30 | 4.94 | 0.654 | 3.554", "0.40 | 6.58 | 0.883 | 3.398", "0.50 | 8.23 | 1.008 | 2.830", "0.60 | 9.87 | 1.037 | 2.091", "0.70 | 11.52 | 1.029 | 1.317", "0.80 | 13.16 | 1.075 | 0.635", "0.90 | 14.81 | 1.261 | 0.167", "1.00 | 16.45 | 1.647 | 0.000", "1.09 | 17.98 | 2.186 | 0.145", "1.19 | 19.56 | 2.903 | 0.586", "1.30 | 21.35 | 3.822 | 1.355", "1.43 | 23.55 | (4.987) | 2.462"]}, "host_crystal": {"primitive_cell_Å": ["4.9192 0.0000 0.0000", "-2.4596 4.2602 0.0000", "0.0000 0.0000 5.4160"], "supercell_matrix": [[-2, 1, 0], [-2, -3, 0], [2, 1, 2]], "nearest_image_Å": 13, "means_over_directions_in_r²SCAN": {"optical_permittivity": 2.4, "static_permittivity": 4.5, "mean_longitudinal_optical_phonon_meV": 124}, "masses_of_one_band_and_valley_in_HSE06": {"electron": {"density_of_states": 0.49, "harmonic_mean": 0.49}, "hole": {"density_of_states": 4.2, "harmonic_mean": 3.0}}}, "notes_on_the_results": {"notes_with_values_in_HSE06_unless_they_name_another_method": ["In Sn_Si–v_O(+2), Sn has left its site.", "Sn_Si–v_O(+1) is never the lowest charge (a negative U), by at least 0.12 eV: +2 and 0 are equal at 1.93 eV from the valence band's edge.", "When the search's Sn_Si–v_O(+2), which is 0.18 eV above the lowest, was given an electron, it relaxed to a state 0.63 eV above the lowest Sn_Si–v_O(+1).", "In HSE06, DD-r²SCAN, HISS and r²SCAN the charge correction of Sn_Si–v_O(+2) is large or fits poorly, so the level is less sure.", "In HSE06, DD-r²SCAN, HISS and r²SCAN the level stops moving along the line before it reaches the conduction band. An excited state, which an extended curve may follow, or other motions could still take it there, so this doesn't show that electrons are captured slowly.", "In HSE06 and r²SCAN a curve has a hump between the minima, so the straight line is a poor path, and its barriers, phonon energies and cross-sections may be far off.", "In DD-r²SCAN and HISS the carrier changes its orbital on the defect between the minima. The curves keep to one orbital, so barriers beyond that change are less sure.", "In DD-r²SCAN and HISS an atom moves by over 0.6 Å, so one straight vibration describes the change only roughly.", "A level that involves a strongly relaxed state can depend on the cell. "]}, "run_times": ["HSE06 relaxation and search for lower electronic states in our DFT code, 4 runs (143 atoms): 17 to 29 s each on one H200.", "HSE06 in our DFT code: both charges' relaxations, the points of both curves, and the searches for lower electronic states (143 atoms): 186 s on one H200.", "HSE06 relaxation of the perfect supercell, and band edges in the primitive cell, in our DFT code (144 atoms): 15 s on one H200.", "HSE06 electron–phonon couplings with the band edges in our DFT code (143 atoms): 74 s on one H200.", "DD-r²SCAN in our DFT code: both charges' relaxations, the points of both curves, and the searches for lower electronic states (143 atoms): 255 s on one H200.", "DD-r²SCAN relaxation of the perfect supercell, and band edges in the primitive cell, in our DFT code (144 atoms): 14 s on one H200.", "HISS in our DFT code: both charges' relaxations, the points of both curves, and the searches for lower electronic states (143 atoms): 261 s on one H200.", "HISS relaxation of the perfect supercell, and band edges in the primitive cell, in our DFT code (144 atoms): 24 s on one H200.", "r²SCAN in our DFT code: both charges' relaxations, the points of both curves, and the searches for lower electronic states (143 atoms): 398 s on 32 vCPUs (AMD EPYC).", "r²SCAN relaxation of the perfect supercell, and band edges in the primitive cell, in our DFT code (144 atoms): 10 s on 32 vCPUs (AMD EPYC)."]}